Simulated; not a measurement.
{"formula": "Y4SnTe2Se", "space_group": "P2/m", "property": "electric field gradients and quadrupole couplings", "method": {"name": "r²SCAN+rVV10", "program": "dft", "known_error": "In our tests on 74 crystals, 83 quadrupole couplings of various elements lay typically 10% from the measured ones, and within 25% four times in five, though small ones can be far off."}, "notes": ["The gradients are for atoms at rest. Vzz is the tensor's principal value of largest size. A site's number counts its element's sites in the structure's order.", "Spin–orbit coupling is left out, which can move the gradients at and beside Sn and Te. In our tests it moved some heavy elements' by next to nothing, and Bi's in Bi₂Se₃ by over half."], "caution": "Some of these results are doubtful; see the notes after them.", "structure": {"cell": {"a": 7.381, "b": 4.288, "c": 7.499, "beta": 109.28}, "sites": [["Y", "2m", 0.2616, 0, 0.7729], ["Y", "2n", 0.2471, 0.5, 0.2328], ["Sn", "1a", 0, 0, 0], ["Te", "1f", 0, 0.5, 0.5], ["Te", "1g", 0.5, 0, 0.5], ["Se", "1e", 0.5, 0.5, 0]], "relaxed_in": "r²SCAN+rVV10", "starting_structure": "a calculated one from the Alexandria database"}, "values": {"sites": {"Y1": {"Vzz_1e21_V_per_m2": -4.18, "asymmetry": 0.08}, "Y2": {"Vzz_1e21_V_per_m2": 4.17, "asymmetry": 0.19}, "Sn": {"Vzz_1e21_V_per_m2": 0.81, "asymmetry": 0.7}, "Te1": {"Vzz_1e21_V_per_m2": 3.34, "asymmetry": 0.6}, "Te2": {"Vzz_1e21_V_per_m2": -4.11, "asymmetry": 0.63}, "Se": {"Vzz_1e21_V_per_m2": -2.57, "asymmetry": 0.08, "Vzz_axis": "along a"}}}, "ground_state": {"method": "r²SCAN+rVV10", "program": "dft", "energy_above_hull_meV_per_atom": 19, "magnetic_order": "none"}, "notes_on_the_results": {"notes": ["By Löwdin's projections, Se's p orbital along the axis of Vzz holds 1.57 electrons, and the two across it 1.56 each on average. These counts move charge from anions to cations, so they compare only between sites with like neighbours, and to about 0.03 electron. In our tests an imbalance of under 0.2 electron followed the gradient poorly.", "At Y1, Y2, Sn, Te1 and Te2, a coarser mesh of k-points may change the gradient by up to a quarter, or by 0.04 × 10²¹ V/m² where it is small."]}, "run_times": {"this_property": ["r²SCAN+rVV10 single point with electric field gradients, 2 runs (8 atoms): 24 s (864 k-points) and 47 s (1,760 k-points) on 16 vCPUs (AMD EPYC).", "r²SCAN+rVV10 single point (8 atoms, 384 k-points): 18 s on 16 vCPUs (AMD EPYC).", "Together these used 24 vCPU-minutes."]}}